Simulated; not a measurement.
{"formula": "Bi4O7", "space_group": "P-1", "property": "point defect", "of": {"defect": "Cl on O's site", "site": ["O", "2i", 0.1017, 0.6817, 0.535]}, "method": {"name": "HSE06 supercell at one k-point, with the atoms held where r²SCAN left them after a search in PBEsol, and corrected for its size", "program": "VASP 6.6.1, with our DFT code for the band gap and the permittivities, and pydefect 0.10.1 for the correction", "known_error": "Twenty donors' levels were 0.13 eV from measured ones on average, but the eight deeper than 0.1 eV were 0.3 off and the worst 1.2."}, "notes": ["Charges from +1 to −1 were calculated, in a supercell of 66 atoms whose images lie 10.2 Å apart. There, at one mean-value k-point, away from Γ, VASP relaxed eleven defect structures with PBEsol, and then, with r²SCAN, the best at each charge that the defect held. A relaxation stops, often at its first step in the second functional, once it is predicted to gain under 4 meV more in the first or 8 meV in the second, and that gain is counted. One that runs out of steps may have up to 50 meV left. The size correction (after Kumagai and Oba) uses a static permittivity of 22 to 46 by axis. Of three sites it is on the one that is lowest at a charge of +1, by 0.35 and 1.25 eV in PBEsol. Its other charges were started only there, and on another site its levels may differ. Of the seven sites that O has, only three were calculated.", "Only the nearest neighbours are listed, so longer bonds may be left out.", "The remaining notes are on the crystal's structure and ground state.", "The gap in r²SCAN is typically 20 to 30% too narrow, by our tests."], "caution": "Some of these results are doubtful; see the notes after them.", "values": {"host_band_gap_eV": 2.19, "stable_charges": null, "transition_levels": [{"charges": "+1/-1", "above_valence_band_eV": null, "below_conduction_band_eV": null}]}, "structure": {"cell": {"a": 6.768, "b": 7.008, "c": 7.817, "alpha": 72.69, "beta": 88.8, "gamma": 76.67}, "sites": [["Bi", "1a", 0, 0, 0], ["Bi", "1b", 0, 0, 0.5], ["Bi", "2i", 0.2631, 0.4889, 0.3807], ["Bi", "2i", 0.2739, 0.5193, 0.875], ["Bi", "2i", 0.4837, 0.0065, 0.7586], ["O", "2i", 0.1113, 0.9113, 0.7733], ["O", "2i", 0.1017, 0.6817, 0.535], ["O", "2i", 0.1063, 0.6836, 0.1304], ["O", "2i", 0.2861, 0.0463, 0.4372], ["O", "2i", 0.2844, 0.068, 0.0234], ["O", "2i", 0.4758, 0.3759, 0.6907], ["O", "2i", 0.4739, 0.3387, 0.132]], "relaxed_in": "r²SCAN", "starting_structure": "a measured one from the Crystallography Open Database"}, "ground_state": {"method": "r²SCAN", "program": "our DFT code", "energy_above_hull_meV_per_atom": 0, "magnetic_order": "none"}, "notes_on_the_results": {"notes": ["VASP then ran HSE06 on two of the defect's structures and on the perfect cell, with the atoms held. Those are the states that were stable in r²SCAN or might become so, and the hybrid hasn't tested any other charge. The valence-band top is the perfect cell's highest level, moved by r²SCAN's step from its k-point to the true top, and the gap of 2.2 eV is HSE06's by our DFT code. These values leave out spin–orbit coupling, which narrows the ground state's gap by 0.04 eV.", "As the Fermi level rises through the gap, the defect's charge seems to go from +1 to −1. (+1/−1) isn't settled: at a charge of 0, the search for a trapped electron found only one that has at most a quarter of its orbital on any one atom, and whose depth this method can't give. Such a carrier can still be a small polaron that one atom shares with its neighbours. By r²SCAN or r²SCAN+rVV10, with the self-interaction taken out, most that we examined had over two thirds of their orbital on seven atoms. Whatever that state's energy, the charges +1 and −1 cross 1.12 eV above the valence-band top and 1.07 eV below the conduction-band bottom, so the donor level is at least that deep. The charge of −1 may not be stable at all, since the state at a charge of 0 may lie lower.", "Counting from the valence-band top, the study from r²SCAN's energies, in the same gap, has (+1/−1) unsettled at 1.15 eV.", "At a charge of +1, it has 4 Bi at 2.59 to 3.01 Å and 3 O at 2.97 to 3.10 Å, where O had 4 Bi at 2.11 to 2.96 Å and 3 O at 2.81 to 2.93 Å. At a charge of −1, it has 3 Bi at 2.60 to 3.03 Å and 3 O at 3.08 to 3.15 Å, where O had 3 Bi at 2.11 to 2.96 Å and 3 O at 2.81 to 2.99 Å, and lies 0.4 Å off the site."]}, "run_times": {"this_property": ["Our DFT code, r²SCAN single point (22 atoms, 36 k-points): 19 s on 4 vCPUs (Intel Xeon Platinum 8488C).", "Our DFT code, HSE06 single point with band energies (22 atoms, 36 k-points, bands at 5 k-points): 4.5 min on 16 vCPUs (AMD EPYC).", "Our DFT code, r²SCAN single point with band energies (22 atoms, 60 k-points, bands at 4 k-points): 7 s on 16 vCPUs (AMD EPYC).", "Our DFT code, r²SCAN DFPT Γ-point phonons, permittivity and Born charges with their ground state (22 atoms, 48 k-points, 48-point k-mesh for the density and further k-points of its own for the field's response): 3.1 min on 16 vCPUs (AMD EPYC).", "pydefect, finite-size charge corrections, 23 runs: 2 to 3 s each on 4 vCPUs (Intel Xeon), summing to 48 s.", "Its runs, timed or not, include those on the perfect crystal, and the semilocal search for the defect's structures."]}}